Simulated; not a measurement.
{"material": "amorphous Ti₀.₈Al₀.₂O₁.₉ on GaN", "family": "amorphous insulators on GaN and silicon carbide", "design": {"channel": "GaN", "host": "Ti", "guest": "Al", "share": 0.2, "nitrogen": 0}, "what": "one periodic stack of amorphous Ti₀.₈Al₀.₂O₁.₉ and GaN(0001), with two interfaces", "formula": "Al8Ga120Ti32H18N120O85", "method": "Quenched from the melt with the learned potential PET-MAD, and partly relaxed in r²SCAN with the channel's inner planes held. The barriers use this stack's line-up, HSE06 edges for the channel, and dielectric-dependent PBE0 edges for the vibrating glass. The channel is two mirrored halves, whose backs are capped with hydrogen and face each other across a gap.", "check_against_measurements": {"summary": "Barriers for holes were compared with 18 photoemission values from three groups, mostly of simple oxides on GaN. A change of insulator within one group's values was 0.63 eV off, against 1.03 eV for predicting no change, but among the metal oxides alone it was hardly better than predicting no change. Barriers for electrons failed the same check (1.6 eV off, no better than no change), and oxynitrides, the interface's own dipole and the other properties are unchecked.", "properties": {"barrier for holes": {"bar": "missed, with an error in a change of 0.63 eV, where 0.5 was allowed and predicting no change gives 1.03", "least_change_taken_as_resolved": "0.65 eV"}}, "failed": {"barrier for electrons": "an error in a change of 1.63 eV, against a bar of 0.50 and 1.60 for predicting no change"}}, "known_limit": "Against 12 measured cases on GaN and SiC, ten of this method's conduction edges were within about 0.8 eV, as often high as low. MgO's was about 3 eV too low, and that of an oxide of Al and Ti 1.5 eV too high. So a change in the barrier for electrons between insulators was no better than predicting none.", "caveats": ["By our own rule, a cell is partly crystallised if its cations' strongest Bragg peak is over half a perfect crystal's. Glassy ones have 0.15 to 0.4 of it, and some lie between.", "The hybrid's gaps of these glasses can miss those of real films by about 2 eV either way. Silica's is 9.9 eV against a measured 8.9 (Afanas'ev and Stesmans, 2000), and MgO's barriers on GaN are 2.3 eV for holes and 0.1 for electrons, against a measured 1.2 and 2.8 (Supardan and colleagues, 2019)."], "why_null": "On GaN, this method put the conduction edge about 3 eV too low for MgO, and 1.5 eV too high for an oxide of Al and Ti, so it gives no barrier for electrons for insulators like those.", "against_photoemission": "This very pair wasn't compared. In the check's TiO₂ on GaN, the insulator's conduction edge over the channel's valence edge is 0.53 eV above one group's measured value, and the barrier for holes is 0.34 eV above one group's measured value. This design may miss by another amount.", "quench_ps": 13.8, "partly_crystallised": false, "strongest_bragg_peak_of_the_cations": 0.295, "barriers_ev": {"electrons": null, "holes": 1.079}, "r2scan_gap_at_one_k_point_ev": 2.342, "largest_force_left_ev_angstrom": 0.091, "structure_from_learned_potential": {"lattice_angstrom": [[9.567, 5.524, 0.0], [-9.567, 5.524, 0.0], [0.0, 0.0, 45.893]], "sites_fractional": [["Ga", 0.9977, 0.5045, 0.6086], ["Ga", 0.1666, 0.8475, 0.6134], ["Ga", 0.9991, 0.0092, 0.6119], ["Ga", 0.1627, 0.3393, 0.6111], ["Ga", 0.3296, 0.6726, 0.6114], ["Ga", 0.331, 0.1754, 0.6134], ["Ga", 0.495, 0.5068, 0.6124], ["Ga", 0.661, 0.8376, 0.6102], ["Ga", 0.4988, 0.0061, 0.6102], ["Ga", 0.6643, 0.3378, 0.6097], ["Ga", 0.8324, 0.6712, 0.6112], ["Ga", 0.8296, 0.1719, 0.6118], ["N", 0.1647, 0.678, 0.598], ["N", 0.3342, 0.0108, 0.5978], ["N", 0.1657, 0.1735, 0.5973], ["N", 0.329, 0.5054, 0.597], ["N", 0.4944, 0.8365, 0.5965], ["N", 0.4967, 0.3404, 0.5982], ["N", 0.6638, 0.6706, 0.5982], ["N", 0.83, 0.0036, 0.5978], ["N", 0.6661, 0.1718, 0.5965], ["N", 0.8317, 0.5053, 0.5957], ["N", 0.9977, 0.8413, 0.5981], ["N", 0.9957, 0.3353, 0.5966], ["Ga", 0.167, 0.6691, 0.5552], ["Ga", 0.3333, 0.0016, 0.5553], ["Ga", 0.167, 0.1675, 0.5551], ["Ga", 0.3328, 0.5005, 0.5549], ["Ga", 0.4989, 0.8334, 0.5545], ["Ga", 0.4988, 0.3339, 0.5554], ["Ga", 0.6662, 0.6666, 0.5552], ["Ga", 0.8334, 0.0006, 0.5551], ["Ga", 0.6672, 0.1673, 0.5545], ["Ga", 0.833, 0.5006, 0.5541], ["Ga", 0.0001, 0.8344, 0.5554], ["Ga", 0.9994, 0.3328, 0.5545], ["N", 0.0, 0.5, 0.5408], ["N", 0.1667, 0.8333, 0.5408], ["N", 0.0, 0.0, 0.5408], ["N", 0.1667, 0.3333, 0.5408], ["N", 0.3333, 0.6667, 0.5408], ["N", 0.3333, 0.1667, 0.5408], ["N", 0.5, 0.5, 0.5408], ["N", 0.6667, 0.8333, 0.5408], ["N", 0.5, 0.0, 0.5408], ["N", 0.6667, 0.3333, 0.5408], ["N", 0.8333, 0.6667, 0.5408], ["N", 0.8333, 0.1667, 0.5408], ["Ga", 0.0, 0.5, 0.4982], ["Ga", 0.1667, 0.8333, 0.4982], ["Ga", 0.0, 0.0, 0.4982], ["Ga", 0.1667, 0.3333, 0.4982], ["Ga", 0.3333, 0.6667, 0.4982], ["Ga", 0.3333, 0.1667, 0.4982], ["Ga", 0.5, 0.5, 0.4982], ["Ga", 0.6667, 0.8333, 0.4982], ["Ga", 0.5, 0.0, 0.4982], ["Ga", 0.6667, 0.3333, 0.4982], ["Ga", 0.8333, 0.6667, 0.4982], ["Ga", 0.8333, 0.1667, 0.4982], ["N", 0.1667, 0.6667, 0.4842], ["N", 0.3333, 1.0, 0.4842], ["N", 0.1667, 0.1667, 0.4842], ["N", 0.3333, 0.5, 0.4842], ["N", 0.5, 0.8333, 0.4842], ["N", 0.5, 0.3333, 0.4842], ["N", 0.6667, 0.6667, 0.4842], ["N", 0.8333, 1.0, 0.4842], ["N", 0.6667, 0.1667, 0.4842], ["N", 0.8333, 0.5, 0.4842], ["N", 0.0, 0.8333, 0.4842], ["N", 1.0, 0.3333, 0.4842], ["Ga", 0.1667, 0.6667, 0.4416], ["Ga", 0.3333, 1.0, 0.4416], ["Ga", 0.1667, 0.1667, 0.4416], ["Ga", 0.3333, 0.5, 0.4416], ["Ga", 0.5, 0.8333, 0.4416], ["Ga", 0.5, 0.3333, 0.4416], ["Ga", 0.6667, 0.6667, 0.4416], ["Ga", 0.8333, 1.0, 0.4416], ["Ga", 0.6667, 0.1667, 0.4416], ["Ga", 0.8333, 0.5, 0.4416], ["Ga", 0.0, 0.8333, 0.4416], ["Ga", 1.0, 0.3333, 0.4416], ["N", 0.0, 0.5, 0.4276], ["N", 0.1667, 0.8333, 0.4276], ["N", 0.0, 0.0, 0.4276], ["N", 0.1667, 0.3333, 0.4276], ["N", 0.3333, 0.6667, 0.4276], ["N", 0.3333, 0.1667, 0.4276], ["N", 0.5, 0.5, 0.4276], ["N", 0.6667, 0.8333, 0.4276], ["N", 0.5, 0.0, 0.4276], ["N", 0.6667, 0.3333, 0.4276], ["N", 0.8333, 0.6667, 0.4276], ["N", 0.8333, 0.1667, 0.4276], ["Ga", 0.0, 0.5, 0.385], ["Ga", 0.1667, 0.8333, 0.385], ["Ga", 0.0, 0.0, 0.385], ["Ga", 0.1667, 0.3333, 0.385], ["Ga", 0.3333, 0.6667, 0.385], ["Ga", 0.3333, 0.1667, 0.385], ["Ga", 0.5, 0.5, 0.385], ["Ga", 0.6667, 0.8333, 0.385], ["Ga", 0.5, 0.0, 0.385], ["Ga", 0.6667, 0.3333, 0.385], ["Ga", 0.8333, 0.6667, 0.385], ["Ga", 0.8333, 0.1667, 0.385], ["N", 0.1667, 0.6667, 0.3711], ["N", 0.3333, 1.0, 0.3711], ["N", 0.1667, 0.1667, 0.3711], ["N", 0.3333, 0.5, 0.3711], ["N", 0.5, 0.8333, 0.3711], ["N", 0.5, 0.3333, 0.3711], ["N", 0.6667, 0.6667, 0.3711], ["N", 0.8333, 1.0, 0.3711], ["N", 0.6667, 0.1667, 0.3711], ["N", 0.8333, 0.5, 0.3711], ["N", 0.0, 0.8333, 0.3711], ["N", 1.0, 0.3333, 0.3711], ["H", 0.3333, 1.0, 0.3488], ["H", 0.1667, 0.1667, 0.3488], ["H", 0.3333, 0.5, 0.3488], ["H", 0.5, 0.8333, 0.3488], ["H", 0.6667, 0.6667, 0.3488], ["H", 0.6667, 0.1667, 0.3488], ["H", 0.8333, 0.5, 0.3488], ["H", 0.0, 0.8333, 0.3488], ["H", 1.0, 0.3333, 0.3488], ["Ga", 0.0007, 0.4945, 0.9992], ["Ga", 0.1665, 0.8283, 0.0029], ["Ga", 0.0057, 0.9961, 0.9998], ["Ga", 0.1724, 0.3326, 0.0027], ["Ga", 0.3352, 0.6661, 0.0015], ["Ga", 0.3319, 0.1606, 0.9981], ["Ga", 0.5018, 0.5027, 0.0002], ["Ga", 0.6678, 0.8322, 0.9987], ["Ga", 0.5029, 0.9992, 0.0027], ["Ga", 0.6672, 0.3372, 0.9976], ["Ga", 0.8345, 0.6667, 0.0016], ["Ga", 0.8442, 0.1639, 0.9972], ["N", 0.1661, 0.6612, 0.0143], ["N", 0.3342, 0.9984, 0.0146], ["N", 0.17, 0.1622, 0.0146], ["N", 0.3363, 0.5001, 0.015], ["N", 0.5035, 0.8328, 0.0149], ["N", 0.4974, 0.3306, 0.0126], ["N", 0.6674, 0.668, 0.0146], ["N", 0.8368, 0.9963, 0.0129], ["N", 0.6765, 0.1716, 0.0112], ["N", 0.834, 0.4977, 0.0134], ["N", 0.0002, 0.831, 0.0152], ["N", 0.002, 0.3282, 0.0141], ["Ga", 0.1663, 0.6652, 0.0568], ["Ga", 0.3334, 0.0007, 0.0569], ["Ga", 0.1674, 0.1654, 0.0567], ["Ga", 0.3342, 0.5001, 0.0571], ["Ga", 0.501, 0.833, 0.0569], ["Ga", 0.4994, 0.3327, 0.0557], ["Ga", 0.6665, 0.6673, 0.0567], ["Ga", 0.8337, 0.9995, 0.0558], ["Ga", 0.6696, 0.1689, 0.0555], ["Ga", 0.8333, 0.4992, 0.0561], ["Ga", 0.9995, 0.8334, 0.0572], ["Ga", 0.9996, 0.3321, 0.0564], ["N", 0.0, 0.5, 0.0705], ["N", 0.1667, 0.8333, 0.0705], ["N", 0.0, 0.0, 0.0705], ["N", 0.1667, 0.3333, 0.0705], ["N", 0.3333, 0.6667, 0.0705], ["N", 0.3333, 0.1667, 0.0705], ["N", 0.5, 0.5, 0.0705], ["N", 0.6667, 0.8333, 0.0705], ["N", 0.5, 0.0, 0.0705], ["N", 0.6667, 0.3333, 0.0705], ["N", 0.8333, 0.6667, 0.0705], ["N", 0.8333, 0.1667, 0.0705], ["Ga", 0.0, 0.5, 0.1132], ["Ga", 0.1667, 0.8333, 0.1132], ["Ga", 0.0, 0.0, 0.1132], ["Ga", 0.1667, 0.3333, 0.1132], ["Ga", 0.3333, 0.6667, 0.1132], ["Ga", 0.3333, 0.1667, 0.1132], ["Ga", 0.5, 0.5, 0.1132], ["Ga", 0.6667, 0.8333, 0.1132], ["Ga", 0.5, 0.0, 0.1132], ["Ga", 0.6667, 0.3333, 0.1132], ["Ga", 0.8333, 0.6667, 0.1132], ["Ga", 0.8333, 0.1667, 0.1132], ["N", 0.1667, 0.6667, 0.1271], ["N", 0.3333, 1.0, 0.1271], ["N", 0.1667, 0.1667, 0.1271], ["N", 0.3333, 0.5, 0.1271], ["N", 0.5, 0.8333, 0.1271], ["N", 0.5, 0.3333, 0.1271], ["N", 0.6667, 0.6667, 0.1271], ["N", 0.8333, 1.0, 0.1271], ["N", 0.6667, 0.1667, 0.1271], ["N", 0.8333, 0.5, 0.1271], ["N", 0.0, 0.8333, 0.1271], ["N", 1.0, 0.3333, 0.1271], ["Ga", 0.1667, 0.6667, 0.1698], ["Ga", 0.3333, 1.0, 0.1698], ["Ga", 0.1667, 0.1667, 0.1698], ["Ga", 0.3333, 0.5, 0.1698], ["Ga", 0.5, 0.8333, 0.1698], ["Ga", 0.5, 0.3333, 0.1698], ["Ga", 0.6667, 0.6667, 0.1698], ["Ga", 0.8333, 1.0, 0.1698], ["Ga", 0.6667, 0.1667, 0.1698], ["Ga", 0.8333, 0.5, 0.1698], ["Ga", 0.0, 0.8333, 0.1698], ["Ga", 1.0, 0.3333, 0.1698], ["N", 0.0, 0.5, 0.1837], ["N", 0.1667, 0.8333, 0.1837], ["N", 0.0, 0.0, 0.1837], ["N", 0.1667, 0.3333, 0.1837], ["N", 0.3333, 0.6667, 0.1837], ["N", 0.3333, 0.1667, 0.1837], ["N", 0.5, 0.5, 0.1837], ["N", 0.6667, 0.8333, 0.1837], ["N", 0.5, 0.0, 0.1837], ["N", 0.6667, 0.3333, 0.1837], ["N", 0.8333, 0.6667, 0.1837], ["N", 0.8333, 0.1667, 0.1837], ["Ga", 0.0, 0.5, 0.2264], ["Ga", 0.1667, 0.8333, 0.2264], ["Ga", 0.0, 0.0, 0.2264], ["Ga", 0.1667, 0.3333, 0.2264], ["Ga", 0.3333, 0.6667, 0.2264], ["Ga", 0.3333, 0.1667, 0.2264], ["Ga", 0.5, 0.5, 0.2264], ["Ga", 0.6667, 0.8333, 0.2264], ["Ga", 0.5, 0.0, 0.2264], ["Ga", 0.6667, 0.3333, 0.2264], ["Ga", 0.8333, 0.6667, 0.2264], ["Ga", 0.8333, 0.1667, 0.2264], ["N", 0.1667, 0.6667, 0.2403], ["N", 0.3333, 1.0, 0.2403], ["N", 0.1667, 0.1667, 0.2403], ["N", 0.3333, 0.5, 0.2403], ["N", 0.5, 0.8333, 0.2403], ["N", 0.5, 0.3333, 0.2403], ["N", 0.6667, 0.6667, 0.2403], ["N", 0.8333, 1.0, 0.2403], ["N", 0.6667, 0.1667, 0.2403], ["N", 0.8333, 0.5, 0.2403], ["N", 0.0, 0.8333, 0.2403], ["N", 1.0, 0.3333, 0.2403], ["H", 0.3333, 1.0, 0.2625], ["H", 0.1667, 0.1667, 0.2625], ["H", 0.3333, 0.5, 0.2625], ["H", 0.5, 0.8333, 0.2625], ["H", 0.6667, 0.6667, 0.2625], ["H", 0.6667, 0.1667, 0.2625], ["H", 0.8333, 0.5, 0.2625], ["H", 0.0, 0.8333, 0.2625], ["H", 1.0, 0.3333, 0.2625], ["O", 0.0344, 0.1936, 0.8046], ["Ti", 0.5223, 0.699, 0.677], ["O", 0.2897, 0.8827, 0.9157], ["O", 0.9033, 0.6161, 0.8023], ["O", 0.8849, 0.1281, 0.957], ["O", 0.6116, 0.232, 0.8022], ["Al", 0.8188, 0.9798, 0.866], ["O", 0.8199, 0.5849, 0.9073], ["O", 0.3987, 0.9577, 0.7531], ["O", 0.3584, 0.5693, 0.9077], ["Al", 0.4777, 0.2593, 0.9356], ["Ti", 0.1424, 0.273, 0.882], ["O", 0.6595, 0.8416, 0.9578], ["O", 0.02, 0.0577, 0.6516], ["O", 0.1278, 0.5044, 0.7483], ["Ti", 0.874, 0.1383, 0.7769], ["Ti", 0.6481, 0.0166, 0.6736], ["O", 0.5282, 0.0193, 0.6494], ["Al", 0.9967, 0.4227, 0.9261], ["O", 0.2929, 0.5042, 0.6974], ["Ti", 0.928, 0.5338, 0.8809], ["O", 0.2218, 0.0969, 0.7711], ["O", 0.6845, 0.4712, 0.7597], ["O", 0.317, 0.2099, 0.6533], ["O", 0.9747, 0.6423, 0.7483], ["O", 0.1869, 0.9153, 0.6509], ["O", 0.0121, 0.3528, 0.7013], ["O", 0.1034, 0.6194, 0.6974], ["O", 0.1587, 0.2195, 0.6963], ["O", 0.8433, 0.0224, 0.6985], ["Ti", 0.5159, 0.5154, 0.8812], ["O", 0.3934, 0.6754, 0.8109], ["O", 0.0013, 0.886, 0.6952], ["O", 0.1996, 0.729, 0.7856], ["O", 0.8332, 0.9402, 0.9037], ["O", 0.8138, 0.7866, 0.7447], ["O", 0.5196, 0.1605, 0.9126], ["Ti", 0.8389, 0.8542, 0.7064], ["O", 0.6599, 0.536, 0.8541], ["Ti", 0.1577, 0.3803, 0.7287], ["Ti", 0.1672, 0.944, 0.9371], ["O", 0.6253, 0.8355, 0.6501], ["O", 0.1666, 0.1607, 0.9078], ["O", 0.4959, 0.9973, 0.9634], ["Al", 0.3342, 0.0789, 0.7456], ["O", 0.8264, 0.1527, 0.6526], ["Ti", 0.3284, 0.4937, 0.8334], ["O", 0.4837, 0.8199, 0.915], ["O", 0.6422, 0.1838, 0.8613], ["O", 0.9704, 0.1562, 0.8621], ["Ti", 0.9895, 0.1733, 0.6757], ["Ti", 0.2966, 0.7065, 0.9001], ["O", 0.6481, 0.665, 0.9097], ["Ti", 0.7979, 0.6676, 0.8324], ["Ti", 0.6706, 0.2829, 0.7659], ["Ti", 0.0355, 0.5659, 0.7824], ["O", 0.0896, 0.577, 0.9025], ["O", 0.3446, 0.375, 0.8661], ["Ti", 0.5536, 0.9749, 0.7344], ["O", 0.3319, 0.1366, 0.9562], ["Al", 0.6683, 0.7759, 0.7683], ["O", 0.1585, 0.4181, 0.8538], ["O", 0.3532, 0.6622, 0.962], ["Ti", 0.3324, 0.3601, 0.6761], ["Ti", 0.4798, 0.9799, 0.9265], ["O", 0.2777, 0.0464, 0.7092], ["Ti", 0.9837, 0.317, 0.8326], ["Ti", 0.0741, 0.1798, 0.9414], ["Ti", 0.8263, 0.6432, 0.7669], ["Ti", 0.4824, 0.6673, 0.9385], ["Ti", 0.1743, 0.0245, 0.6781], ["O", 0.5327, 0.8466, 0.7008], ["O", 0.9884, 0.4567, 0.9613], ["O", 0.1387, 0.823, 0.9634], ["O", 0.512, 0.3978, 0.9118], ["O", 0.5238, 0.543, 0.9601], ["O", 0.8119, 0.4592, 0.7042], ["O", 0.0363, 0.2157, 0.7515], ["O", 0.8415, 0.6509, 0.6504], ["O", 0.3155, 0.3754, 0.8065], ["O", 0.9917, 0.4936, 0.6489], ["Al", 0.4891, 0.7954, 0.8425], ["O", 0.0607, 0.3136, 0.913], ["O", 0.6952, 0.1198, 0.758], ["O", 0.6212, 0.1022, 0.7044], ["O", 0.7317, 0.7055, 0.7977], ["O", 0.6843, 0.3526, 0.649], ["O", 0.5365, 0.8288, 0.7618], ["O", 0.338, 0.7553, 0.8644], ["O", 0.7952, 0.9609, 0.7778], ["O", 0.6734, 0.7056, 0.6918], ["O", 0.8368, 0.3642, 0.907], ["O", 0.811, 0.6595, 0.9621], ["Ti", 0.9705, 0.496, 0.7227], ["O", 0.147, 0.353, 0.6514], ["Ti", 0.387, 0.8102, 0.7865], ["O", 0.4947, 0.638, 0.8543], ["Ti", 0.4959, 0.4307, 0.7422], ["O", 0.6592, 0.9444, 0.8496], ["O", 0.1921, 0.3137, 0.9633], ["O", 0.4942, 0.2415, 0.7486], ["O", 0.8118, 0.181, 0.8141], ["O", 0.4617, 0.521, 0.6522], ["Ti", 0.8308, 0.4958, 0.665], ["Al", 0.7605, 0.9839, 0.9339], ["Al", 0.6871, 0.2107, 0.8979], ["O", 0.0672, 0.4533, 0.8056], ["O", 0.8347, 0.8311, 0.8548], ["O", 0.3007, 0.3616, 0.7499], ["O", 0.0262, 0.8598, 0.9099], ["O", 0.4692, 0.9324, 0.8171], ["O", 0.9104, 0.4127, 0.8523], ["O", 0.9391, 0.6846, 0.861], ["Ti", 0.1612, 0.53, 0.6725], ["O", 0.6848, 0.0688, 0.9152], ["O", 0.551, 0.6044, 0.7521], ["Ti", 0.8598, 0.7671, 0.8936], ["O", 0.0493, 0.012, 0.9593], ["Ti", 0.6302, 0.1096, 0.8276], ["Ti", 0.1851, 0.2318, 0.7799], ["Ti", 0.6835, 0.5444, 0.9378], ["O", 0.8695, 0.3859, 0.762], ["O", 0.6306, 0.3628, 0.9578], ["O", 0.4671, 0.4031, 0.7032], ["O", 0.3127, 0.6621, 0.6519]]}, "structure_after_r2scan": {"lattice_angstrom": [[9.567, 5.524, 0.0], [-9.567, 5.524, 0.0], [0.0, 0.0, 45.893]], "sites_fractional": [["Ga", 0.9986, 0.501, 0.6087], ["Ga", 0.1668, 0.8429, 0.6132], ["Ga", 0.9995, 0.0054, 0.6119], ["Ga", 0.1627, 0.3353, 0.6112], ["Ga", 0.3299, 0.6688, 0.6116], ["Ga", 0.3307, 0.1711, 0.6133], ["Ga", 0.4948, 0.5028, 0.6123], ["Ga", 0.6618, 0.8341, 0.6102], ["Ga", 0.4994, 0.0027, 0.6104], ["Ga", 0.6649, 0.3345, 0.6097], ["Ga", 0.8331, 0.6675, 0.6115], ["Ga", 0.8299, 0.1681, 0.612], ["N", 0.1655, 0.6743, 0.5981], ["N", 0.3346, 0.0074, 0.598], ["N", 0.1659, 0.1703, 0.5974], ["N", 0.3292, 0.502, 0.5971], ["N", 0.4951, 0.8333, 0.5968], ["N", 0.497, 0.337, 0.5984], ["N", 0.6642, 0.6672, 0.5984], ["N", 0.8305, 0.0006, 0.5979], ["N", 0.6666, 0.1683, 0.5967], ["N", 0.8325, 0.5021, 0.5959], ["N", 0.9982, 0.8379, 0.5983], ["N", 0.9959, 0.3318, 0.5968], ["Ga", 0.1672, 0.6687, 0.5552], ["Ga", 0.3335, 0.0014, 0.5553], ["Ga", 0.167, 0.1673, 0.5551], ["Ga", 0.3327, 0.5002, 0.5549], ["Ga", 0.4989, 0.8331, 0.5546], ["Ga", 0.4989, 0.3336, 0.5554], ["Ga", 0.6663, 0.6662, 0.5552], ["Ga", 0.8335, 0.0004, 0.5551], ["Ga", 0.6672, 0.1668, 0.5546], ["Ga", 0.8332, 0.5004, 0.5542], ["Ga", 1.0, 0.834, 0.5554], ["Ga", 0.9994, 0.3324, 0.5546], ["N", 0.0, 0.5, 0.5408], ["N", 0.1667, 0.8333, 0.5408], ["N", 0.0, 0.0, 0.5408], ["N", 0.1667, 0.3333, 0.5408], ["N", 0.3333, 0.6667, 0.5408], ["N", 0.3333, 0.1667, 0.5408], ["N", 0.5, 0.5, 0.5408], ["N", 0.6667, 0.8333, 0.5408], ["N", 0.5, 0.0, 0.5408], ["N", 0.6667, 0.3333, 0.5408], ["N", 0.8333, 0.6667, 0.5408], ["N", 0.8333, 0.1667, 0.5408], ["Ga", 0.0, 0.5, 0.4982], ["Ga", 0.1667, 0.8333, 0.4982], ["Ga", 0.0, 0.0, 0.4982], ["Ga", 0.1667, 0.3333, 0.4982], ["Ga", 0.3333, 0.6667, 0.4982], ["Ga", 0.3333, 0.1667, 0.4982], ["Ga", 0.5, 0.5, 0.4982], ["Ga", 0.6667, 0.8333, 0.4982], ["Ga", 0.5, 0.0, 0.4982], ["Ga", 0.6667, 0.3333, 0.4982], ["Ga", 0.8333, 0.6667, 0.4982], ["Ga", 0.8333, 0.1667, 0.4982], ["N", 0.1667, 0.6667, 0.4842], ["N", 0.3333, 1.0, 0.4842], ["N", 0.1667, 0.1667, 0.4842], ["N", 0.3333, 0.5, 0.4842], ["N", 0.5, 0.8333, 0.4842], ["N", 0.5, 0.3333, 0.4842], ["N", 0.6667, 0.6667, 0.4842], ["N", 0.8333, 1.0, 0.4842], ["N", 0.6667, 0.1667, 0.4842], ["N", 0.8333, 0.5, 0.4842], ["N", 0.0, 0.8333, 0.4842], ["N", 1.0, 0.3333, 0.4842], ["Ga", 0.1667, 0.6667, 0.4416], ["Ga", 0.3333, 1.0, 0.4416], ["Ga", 0.1667, 0.1667, 0.4416], ["Ga", 0.3333, 0.5, 0.4416], ["Ga", 0.5, 0.8333, 0.4416], ["Ga", 0.5, 0.3333, 0.4416], ["Ga", 0.6667, 0.6667, 0.4416], ["Ga", 0.8333, 1.0, 0.4416], ["Ga", 0.6667, 0.1667, 0.4416], ["Ga", 0.8333, 0.5, 0.4416], ["Ga", 0.0, 0.8333, 0.4416], ["Ga", 1.0, 0.3333, 0.4416], ["N", 0.0, 0.5, 0.4276], ["N", 0.1667, 0.8333, 0.4276], ["N", 0.0, 0.0, 0.4276], ["N", 0.1667, 0.3333, 0.4276], ["N", 0.3333, 0.6667, 0.4276], ["N", 0.3333, 0.1667, 0.4276], ["N", 0.5, 0.5, 0.4276], ["N", 0.6667, 0.8333, 0.4276], ["N", 0.5, 0.0, 0.4276], ["N", 0.6667, 0.3333, 0.4276], ["N", 0.8333, 0.6667, 0.4276], ["N", 0.8333, 0.1667, 0.4276], ["Ga", 0.0, 0.5, 0.385], ["Ga", 0.1667, 0.8333, 0.385], ["Ga", 0.0, 0.0, 0.385], ["Ga", 0.1667, 0.3333, 0.385], ["Ga", 0.3333, 0.6667, 0.385], ["Ga", 0.3333, 0.1667, 0.385], ["Ga", 0.5, 0.5, 0.385], ["Ga", 0.6667, 0.8333, 0.385], ["Ga", 0.5, 0.0, 0.385], ["Ga", 0.6667, 0.3333, 0.385], ["Ga", 0.8333, 0.6667, 0.385], ["Ga", 0.8333, 0.1667, 0.385], ["N", 0.1667, 0.6667, 0.3711], ["N", 0.3333, 1.0, 0.3711], ["N", 0.1667, 0.1667, 0.3711], ["N", 0.3333, 0.5, 0.3711], ["N", 0.5, 0.8333, 0.3711], ["N", 0.5, 0.3333, 0.3711], ["N", 0.6667, 0.6667, 0.3711], ["N", 0.8333, 1.0, 0.3711], ["N", 0.6667, 0.1667, 0.3711], ["N", 0.8333, 0.5, 0.3711], ["N", 0.0, 0.8333, 0.3711], ["N", 1.0, 0.3333, 0.3711], ["H", 0.3333, 1.0, 0.3488], ["H", 0.1667, 0.1667, 0.3488], ["H", 0.3333, 0.5, 0.3488], ["H", 0.5, 0.8333, 0.3488], ["H", 0.6667, 0.6667, 0.3488], ["H", 0.6667, 0.1667, 0.3488], ["H", 0.8333, 0.5, 0.3488], ["H", 0.0, 0.8333, 0.3488], ["H", 1.0, 0.3333, 0.3488], ["Ga", 0.0013, 0.494, 0.9989], ["Ga", 0.1669, 0.8291, 0.0026], ["Ga", 0.0063, 0.9964, 0.9998], ["Ga", 0.1727, 0.3322, 0.0028], ["Ga", 0.3356, 0.6661, 0.0013], ["Ga", 0.3331, 0.1612, 0.9981], ["Ga", 0.5026, 0.503, 0.0001], ["Ga", 0.6679, 0.8321, 0.9986], ["Ga", 0.5024, 0.9985, 0.0024], ["Ga", 0.6678, 0.3368, 0.9978], ["Ga", 0.8346, 0.6664, 0.0014], ["Ga", 0.8444, 0.1637, 0.9971], ["N", 0.1665, 0.6617, 0.014], ["N", 0.3346, 0.9987, 0.0146], ["N", 0.1708, 0.1623, 0.0146], ["N", 0.3369, 0.5002, 0.0149], ["N", 0.5039, 0.8328, 0.0148], ["N", 0.4984, 0.3312, 0.0127], ["N", 0.6681, 0.6683, 0.0146], ["N", 0.8372, 0.9964, 0.0128], ["N", 0.6762, 0.1708, 0.0112], ["N", 0.835, 0.4977, 0.0133], ["N", 0.0006, 0.8309, 0.015], ["N", 0.0024, 0.3277, 0.0141], ["Ga", 0.1663, 0.6653, 0.0566], ["Ga", 0.3334, 0.0007, 0.0568], ["Ga", 0.1675, 0.1655, 0.0567], ["Ga", 0.3343, 0.5002, 0.057], ["Ga", 0.501, 0.833, 0.0568], ["Ga", 0.4993, 0.3328, 0.0558], ["Ga", 0.6667, 0.6675, 0.0566], ["Ga", 0.8336, 0.9994, 0.0558], ["Ga", 0.6696, 0.1686, 0.0554], ["Ga", 0.8334, 0.4994, 0.056], ["Ga", 0.9995, 0.8333, 0.0571], ["Ga", 0.9996, 0.3321, 0.0564], ["N", 0.0, 0.5, 0.0705], ["N", 0.1667, 0.8333, 0.0705], ["N", 0.0, 0.0, 0.0705], ["N", 0.1667, 0.3333, 0.0705], ["N", 0.3333, 0.6667, 0.0705], ["N", 0.3333, 0.1667, 0.0705], ["N", 0.5, 0.5, 0.0705], ["N", 0.6667, 0.8333, 0.0705], ["N", 0.5, 0.0, 0.0705], ["N", 0.6667, 0.3333, 0.0705], ["N", 0.8333, 0.6667, 0.0705], ["N", 0.8333, 0.1667, 0.0705], ["Ga", 0.0, 0.5, 0.1132], ["Ga", 0.1667, 0.8333, 0.1132], ["Ga", 0.0, 0.0, 0.1132], ["Ga", 0.1667, 0.3333, 0.1132], ["Ga", 0.3333, 0.6667, 0.1132], ["Ga", 0.3333, 0.1667, 0.1132], ["Ga", 0.5, 0.5, 0.1132], ["Ga", 0.6667, 0.8333, 0.1132], ["Ga", 0.5, 0.0, 0.1132], ["Ga", 0.6667, 0.3333, 0.1132], ["Ga", 0.8333, 0.6667, 0.1132], ["Ga", 0.8333, 0.1667, 0.1132], ["N", 0.1667, 0.6667, 0.1271], ["N", 0.3333, 1.0, 0.1271], ["N", 0.1667, 0.1667, 0.1271], ["N", 0.3333, 0.5, 0.1271], ["N", 0.5, 0.8333, 0.1271], ["N", 0.5, 0.3333, 0.1271], ["N", 0.6667, 0.6667, 0.1271], ["N", 0.8333, 1.0, 0.1271], ["N", 0.6667, 0.1667, 0.1271], ["N", 0.8333, 0.5, 0.1271], ["N", 0.0, 0.8333, 0.1271], ["N", 1.0, 0.3333, 0.1271], ["Ga", 0.1667, 0.6667, 0.1698], ["Ga", 0.3333, 1.0, 0.1698], ["Ga", 0.1667, 0.1667, 0.1698], ["Ga", 0.3333, 0.5, 0.1698], ["Ga", 0.5, 0.8333, 0.1698], ["Ga", 0.5, 0.3333, 0.1698], ["Ga", 0.6667, 0.6667, 0.1698], ["Ga", 0.8333, 1.0, 0.1698], ["Ga", 0.6667, 0.1667, 0.1698], ["Ga", 0.8333, 0.5, 0.1698], ["Ga", 0.0, 0.8333, 0.1698], ["Ga", 1.0, 0.3333, 0.1698], ["N", 0.0, 0.5, 0.1837], ["N", 0.1667, 0.8333, 0.1837], ["N", 0.0, 0.0, 0.1837], ["N", 0.1667, 0.3333, 0.1837], ["N", 0.3333, 0.6667, 0.1837], ["N", 0.3333, 0.1667, 0.1837], ["N", 0.5, 0.5, 0.1837], ["N", 0.6667, 0.8333, 0.1837], ["N", 0.5, 0.0, 0.1837], ["N", 0.6667, 0.3333, 0.1837], ["N", 0.8333, 0.6667, 0.1837], ["N", 0.8333, 0.1667, 0.1837], ["Ga", 0.0, 0.5, 0.2264], ["Ga", 0.1667, 0.8333, 0.2264], ["Ga", 0.0, 0.0, 0.2264], ["Ga", 0.1667, 0.3333, 0.2264], ["Ga", 0.3333, 0.6667, 0.2264], ["Ga", 0.3333, 0.1667, 0.2264], ["Ga", 0.5, 0.5, 0.2264], ["Ga", 0.6667, 0.8333, 0.2264], ["Ga", 0.5, 0.0, 0.2264], ["Ga", 0.6667, 0.3333, 0.2264], ["Ga", 0.8333, 0.6667, 0.2264], ["Ga", 0.8333, 0.1667, 0.2264], ["N", 0.1667, 0.6667, 0.2403], ["N", 0.3333, 1.0, 0.2403], ["N", 0.1667, 0.1667, 0.2403], ["N", 0.3333, 0.5, 0.2403], ["N", 0.5, 0.8333, 0.2403], ["N", 0.5, 0.3333, 0.2403], ["N", 0.6667, 0.6667, 0.2403], ["N", 0.8333, 1.0, 0.2403], ["N", 0.6667, 0.1667, 0.2403], ["N", 0.8333, 0.5, 0.2403], ["N", 0.0, 0.8333, 0.2403], ["N", 1.0, 0.3333, 0.2403], ["H", 0.3333, 1.0, 0.2625], ["H", 0.1667, 0.1667, 0.2625], ["H", 0.3333, 0.5, 0.2625], ["H", 0.5, 0.8333, 0.2625], ["H", 0.6667, 0.6667, 0.2625], ["H", 0.6667, 0.1667, 0.2625], ["H", 0.8333, 0.5, 0.2625], ["H", 0.0, 0.8333, 0.2625], ["H", 1.0, 0.3333, 0.2625], ["O", 0.0336, 0.1786, 0.8049], ["Ti", 0.5246, 0.6889, 0.6766], ["O", 0.2914, 0.8841, 0.9151], ["O", 0.9018, 0.6021, 0.8025], ["O", 0.8848, 0.1257, 0.9567], ["O", 0.6107, 0.2195, 0.8018], ["Al", 0.8179, 0.9726, 0.866], ["O", 0.8203, 0.5806, 0.9071], ["O", 0.3976, 0.9427, 0.7529], ["O", 0.3562, 0.5677, 0.9078], ["Al", 0.4813, 0.257, 0.9358], ["Ti", 0.1431, 0.2659, 0.882], ["O", 0.659, 0.8396, 0.9577], ["O", 0.0201, 0.047, 0.6518], ["O", 0.1281, 0.4892, 0.7484], ["Ti", 0.8754, 0.1239, 0.7775], ["Ti", 0.6494, 0.0058, 0.6733], ["O", 0.5289, 0.0093, 0.6496], ["Al", 0.9984, 0.4199, 0.9259], ["O", 0.2915, 0.4903, 0.6977], ["Ti", 0.9282, 0.5292, 0.8805], ["O", 0.2233, 0.0821, 0.7716], ["O", 0.685, 0.4561, 0.7594], ["O", 0.3146, 0.1978, 0.6534], ["O", 0.9739, 0.627, 0.749], ["O", 0.1851, 0.9019, 0.6513], ["O", 0.0107, 0.3385, 0.7015], ["O", 0.1071, 0.6066, 0.6986], ["O", 0.1578, 0.209, 0.6966], ["O", 0.8425, 0.0107, 0.6986], ["Ti", 0.5189, 0.5091, 0.8806], ["O", 0.393, 0.6631, 0.811], ["O", 0.9997, 0.8745, 0.6954], ["O", 0.1982, 0.7157, 0.7861], ["O", 0.8311, 0.9333, 0.9037], ["O", 0.8129, 0.7731, 0.7446], ["O", 0.5243, 0.1601, 0.9126], ["Ti", 0.8375, 0.842, 0.7064], ["O", 0.6634, 0.5281, 0.8542], ["Ti", 0.1581, 0.3651, 0.7289], ["Ti", 0.1681, 0.9449, 0.9367], ["O", 0.6304, 0.8281, 0.6504], ["O", 0.1644, 0.1531, 0.9084], ["O", 0.4954, 0.9943, 0.9631], ["Al", 0.334, 0.0649, 0.7454], ["O", 0.827, 0.1434, 0.6527], ["Ti", 0.3271, 0.4835, 0.833], ["O", 0.4844, 0.8177, 0.9146], ["O", 0.6436, 0.1764, 0.8608], ["O", 0.9685, 0.1491, 0.8626], ["Ti", 0.9879, 0.1612, 0.676], ["Ti", 0.2973, 0.7026, 0.8997], ["O", 0.6474, 0.6595, 0.9094], ["Ti", 0.8016, 0.6598, 0.8323], ["Ti", 0.671, 0.267, 0.7654], ["Ti", 0.0347, 0.5538, 0.7826], ["O", 0.0898, 0.5739, 0.9024], ["O", 0.3452, 0.368, 0.867], ["Ti", 0.5542, 0.9603, 0.7341], ["O", 0.3347, 0.1376, 0.9564], ["Al", 0.6675, 0.7618, 0.7685], ["O", 0.1582, 0.4083, 0.8538], ["O", 0.3543, 0.6625, 0.9619], ["Ti", 0.3325, 0.3491, 0.6762], ["Ti", 0.4793, 0.9771, 0.926], ["O", 0.2763, 0.0341, 0.7093], ["Ti", 0.9829, 0.3085, 0.8327], ["Ti", 0.0738, 0.1786, 0.9416], ["Ti", 0.825, 0.6289, 0.7667], ["Ti", 0.4819, 0.6646, 0.9383], ["Ti", 0.1732, 0.012, 0.6779], ["O", 0.5345, 0.8342, 0.7011], ["O", 0.9906, 0.4536, 0.9612], ["O", 0.1429, 0.8252, 0.963], ["O", 0.514, 0.3952, 0.9124], ["O", 0.5244, 0.5418, 0.9601], ["O", 0.8148, 0.4487, 0.704], ["O", 0.0367, 0.2005, 0.7519], ["O", 0.8412, 0.6422, 0.6506], ["O", 0.3143, 0.3617, 0.8072], ["O", 0.9949, 0.4878, 0.649], ["Al", 0.4889, 0.7858, 0.8422], ["O", 0.0633, 0.3111, 0.9127], ["O", 0.6943, 0.1033, 0.7586], ["O", 0.6233, 0.0897, 0.7049], ["O", 0.7315, 0.693, 0.7979], ["O", 0.6874, 0.3436, 0.649], ["O", 0.5359, 0.8138, 0.7621], ["O", 0.3383, 0.7481, 0.8639], ["O", 0.7948, 0.946, 0.7782], ["O", 0.672, 0.6909, 0.6921], ["O", 0.8383, 0.3593, 0.9069], ["O", 0.8128, 0.659, 0.9619], ["Ti", 0.9702, 0.4794, 0.7227], ["O", 0.1476, 0.3436, 0.6517], ["Ti", 0.3863, 0.798, 0.7862], ["O", 0.4944, 0.6292, 0.8545], ["Ti", 0.4968, 0.4155, 0.7422], ["O", 0.6579, 0.9356, 0.8495], ["O", 0.1912, 0.3139, 0.9634], ["O", 0.4943, 0.227, 0.7482], ["O", 0.8129, 0.1713, 0.8142], ["O", 0.4623, 0.5107, 0.6524], ["Ti", 0.8331, 0.4873, 0.6648], ["Al", 0.76, 0.98, 0.9336], ["Al", 0.6893, 0.2063, 0.8973], ["O", 0.0692, 0.4398, 0.8051], ["O", 0.8347, 0.8247, 0.8548], ["O", 0.301, 0.3467, 0.7502], ["O", 0.0262, 0.8558, 0.91], ["O", 0.4693, 0.9206, 0.8164], ["O", 0.9133, 0.4079, 0.852], ["O", 0.9425, 0.681, 0.861], ["Ti", 0.1631, 0.5201, 0.6726], ["O", 0.6854, 0.0641, 0.9146], ["O", 0.5525, 0.5893, 0.7525], ["Ti", 0.8597, 0.7626, 0.8936], ["O", 0.0509, 0.0115, 0.9596], ["Ti", 0.6303, 0.0988, 0.8273], ["Ti", 0.1851, 0.217, 0.7801], ["Ti", 0.6843, 0.5419, 0.9378], ["O", 0.8689, 0.3704, 0.762], ["O", 0.6332, 0.3615, 0.9581], ["O", 0.4659, 0.3875, 0.7033], ["O", 0.3141, 0.6529, 0.6521]]}, "definitions": "The barrier for holes is the channel's valence edge less the insulator's, and that for electrons is the insulator's conduction edge less the channel's. By our own rule, the glass's valence edge passes over one filled level for every 20 anions, which in oxides usually puts it 0.2 to 0.7 eV under the highest, and with nitrogen can put it further. Its conduction edge passes over up to as many empty levels that are spread over fewer than ten atoms.", "run_times": ["r²SCAN and HSE06 on the channel's crystal (4 atoms): 11 s on 16 vCPUs (Intel Xeon).", "melt, quench and vibrations of the glass with PET-MAD, 6 runs (116 atoms): 2,775 to 2,867 s each on 4 vCPUs (AMD EPYC).", "r²SCAN relaxation of the glass in the DFT code, 6 runs (116 atoms): 217 to 786 s each on 16 vCPUs (AMD EPYC, Intel Xeon).", "levels of the glass in the DFT code, once with HSE06 and twice with dielectric-dependent PBE0, 6 runs (116 atoms): 371 to 501 s each on 16 vCPUs (AMD EPYC, Intel Xeon).", "melt and quench of the insulator on the channel with PET-MAD, 10 runs (293 atoms): 1,345 to 2,714 s each on 16 vCPUs (AMD EPYC, Intel Xeon).", "r²SCAN relaxation of the stack in the DFT code, 10 runs (383 atoms): 422 to 1,247 s each on 16 vCPUs (AMD EPYC, Intel Xeon)."]}